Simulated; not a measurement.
{"property": "capture of carriers at a defect's level", "host": "4H-SiC", "formula": "SiC", "space_group": "P6_3mc", "defect": "Al on a site of Si next to Al on a site of Si", "symbol": "Al_Si–Al_Si", "level": "(0/-1)", "lies_on": "the quasi-cubic site of Si and the quasi-cubic site of Si", "series": ["Capture at the levels of Al_Si–Al_Si in 4H-SiC", "Capture at the (0/-1) level of Al_Si in 4H-SiC, alone and with a neighbouring defect"], "method": "Every value is calculated by DFT, and not measured, in our plane-wave PAW DFT code. Each is under its method's name: the screened hybrid HSE06; DD-r²SCAN, which is r²SCAN with a share of 1/ε∞ = 0.151 of unscreened exact exchange; the middle-range hybrid HISS; or plain r²SCAN, whose gap is too narrow. The cell has 160 sites, on r²SCAN's lattice, with a shifted 2×2×2 k-mesh and smooth cutoffs centred on 390 eV (HSE06, DD-r²SCAN, HISS and r²SCAN). Each charge's start came from a search of many sites, shapes and spins in r²SCAN and HSE06, on an earlier build. HSE06 relaxed those starts. To find two states that a downhill path joins, one charge's structure is then given the other charge and relaxed. Each method relaxed both states at those spins, and followed each along the line through the minima, with closed shells kept unpolarised. Lower electronic states were searched for at both minima's structures, and not at the other points. The points take a looser SCF tolerance than the default, which moved a test's energy by under 0.2 meV. Where the carrier leaves its orbital on the defect, the difference of the two curves is extended as a straight line. Levels have Kumagai and Oba's correction (Phys. Rev. B 89, 195205), and count from that method's own band edges. The ions beyond the cell are added, as a second vibration that a point charge displaces, to the relaxation energies, Huang–Rhys factors, light, barriers and cross-sections. Cross-sections follow Alkauskas, Yan and Van de Walle (Phys. Rev. B 90, 075202), on each method's anharmonic curves. All take HSE06's electron–phonon coupling with the bands within 26 meV of the edge, uncorrected for the cell's charge, and a point charge's Sommerfeld factor at HSE06's harmonic mean mass. That analysis is by our own code. There is no spin–orbit coupling, dispersion term, vibrational entropy or narrowing of the gap by vibrations.", "lab_check": {"result": "This kind missed most of the marks that were set before it was compared with measurements. Only its levels passed. The figures are HSE06's, mostly for Si, Ge and GaN, and no gate oxide or silicon nitride was checked.", "levels": "Passed in HSE06 and DD-r²SCAN, and missed in the other two. 55 of 57 were found, and missed by 0.13 eV on average (10% of the gap), and by up to 0.67. DD-r²SCAN's missed by 0.13, HISS's by 0.18 and r²SCAN's by 0.28. Differences within a host missed by 0.14 eV, which is 90% of their mean size, though those over 0.2 eV had the right sign in 93% of pairs. The only three in oxides (Ga₂O₃ and ZnO) were all about 0.4 eV too shallow (34 to 71% of their depth). HSE06's gaps of GaN and AlN are 8% too narrow, and the other hybrids' 5 to 16% too wide. Oxides' gaps may be further off.", "relaxation_energies": "Missed. 20 were too large by 0.17 eV on average (53% of the measured mean), as an offset and not a factor, and the other hybrids' were larger still. In GaN about 0.07 eV of that comes from how the measured ones are defined. Changes within a host were good to 28%, and those over 0.1 eV had the right sign in 96% of pairs. Ten phonon energies were 37% too low, largely as they leave out the ions beyond the cell.", "light": "Missed. All 16 energies were too low, by 0.45 eV on average (17%; DD-r²SCAN's missed by 12% and HISS's by 11%) and by up to 1.3 in ZnO, though changes over 0.2 eV within a host all had the right sign. Ten widths in GaN were within 11% on average, but their order was unreliable.", "cross_sections": "Missed badly. 30 of 44 got a value. The 16 that release under three times their relaxation energy were off by a median factor of 10, and by up to 10⁵. The other 14 were off by a median factor of about 6,000, and by up to 10¹⁰ or more, nearly all too low, as were all 7 at attractive centres.", "barriers": "Missed. The cross-sections' own had a value for only 11, which missed by 0.02 eV on average, or as much as their size. Of the 16 classical barriers on the curves, 8 were under 0.1 eV, and the rest were 0.12 to 2.3 eV. So a high barrier or a small cross-section here doesn't show that the real capture is slow."}, "known_error": "A random sample, of 69 levels of 25 defects, was repeated in HSE06 in a cell about twice as large, at one k-point. In gaps over 2 eV the levels moved by 0.3% of the gap on average, the relaxation energies by 1.5% of their mean and the barriers by 5% of theirs. In narrower gaps those were 1.3%, 7% and 27%, the last mostly in a few cases. Cross-sections typically moved under twofold, but at worst by over 10⁵ (in Ge). By the later, fuller set of those repeats, about one in nine distances between the minima, and one in seven Huang–Rhys factors, moved by 10% or more. Searching 26 crossings in all coordinates changed their barriers by about 20% of their mean, and lowered 5 by over 0.1 eV. In a small cell, VASP's HSE06 repeated 172 sums of the two relaxation energies to 0.3% of their mean in the wider gaps, and to 0.5% in the narrower. In one more it ended in another electronic state, and was 55% higher. A barrier that rests on an extended curve is rough. Searching 61 defects again, with three times the random moves, found a lower state at 7 of their 183 stable charges (4%).", "definitions": "Q is the mass-weighted distance along the straight line from the higher charge's minimum (x = 0) to the lower's (x = 1). A charge's relaxation energy is its energy at the other's structure above its own minimum. Its phonon energy is from the cell's curvature along Q about that minimum, and its Huang–Rhys factor counts the phonons in its relaxation. A barrier on the curves is the least classical energy at which the two states meet, with the carrier at its band's edge. Tunnelling or a crossing off the line can make a real activation energy far lower, and a repulsive centre's field adds to it. Marcus's is (released − λ)²/4λ, for the mean relaxation energy λ, where the two are within twofold. A capture is inverted if it releases more than the final charge's relaxation energy. Light's energies are vertical ones, between the level and that band's edge. They're given where they lie in the gap and both charges keep the carrier on the defect, and don't show that it glows. A width is at half height, for a Gaussian. It takes one vibration along the line for all those in the cell, and so is narrower than they would give wherever soft and stiff ones both take part. A cross-section is for direct capture by many phonons alone, into one final structure, and is the coefficient over √(3kT/m), with the density-of-states mass. It leaves out capture through excited or hydrogen-like states, other vibrations, Auger capture and light, so a real one can be far larger. The carrier is taken to be in its band, though many oxides trap holes by themselves. A host's atom between the sites, with an empty site beside it, has sometimes just swung aside by about 1 Å, with its bonds whole. A small v is a vacancy.", "notes_with_values_in_HSE06_unless_they_name_another_method": ["Some of these results are doubtful; see the notes after them."], "band_gap_eV": {"HSE06": 3.14, "DD-r²SCAN": 3.5, "HISS": 3.68, "r²SCAN": 2.61}, "level_above_valence_band_eV": {"HSE06": 0.13, "DD-r²SCAN": 0.25, "HISS": 0.12, "r²SCAN": 0.1}, "distance_between_the_minima_u½Å": {"HSE06": 0.34, "DD-r²SCAN": 0.36, "HISS": 0.73, "r²SCAN": 0.19}, "longest_move_of_an_atom_Å": {"HSE06": 0.03, "DD-r²SCAN": 0.03, "HISS": 0.07, "r²SCAN": 0.01}, "part_of_each_relaxation_energy_from_ions_beyond_the_cell_eV": 0.09, "states": [{"charge": 0, "net_spin_μB": 2, "structure_in_HSE06": "One Al lies on a 4-fold site of Si, with 4 C at 1.95 to 2.00 Å. One Al lies on a 4-fold site of Si, with 4 C at 1.95 to 2.00 Å. Those two atoms are 3.07 Å apart.", "relaxation_is_a_rough_one_from_an_extended_curve_in": "HSE06 and HISS", "relaxation_energy_eV": {"HSE06": 0.12, "DD-r²SCAN": 0.12, "HISS": 0.14, "r²SCAN": 0.1}, "phonon_energy_meV": {"HSE06": 48, "DD-r²SCAN": 50, "HISS": 45, "r²SCAN": 51}, "Huang_Rhys_factor": {"HSE06": 1.4, "DD-r²SCAN": 1.4, "HISS": 1.9, "r²SCAN": 0.96}}, {"charge": -1, "net_spin_μB": 1, "structure_in_HSE06": "One Al lies on a 4-fold site of Si, with 4 C at 1.95 to 2.00 Å. One Al lies on a 4-fold site of Si, with 4 C at 1.95 to 2.01 Å. Those two atoms are 3.06 Å apart.", "relaxation_energy_eV": {"HSE06": 0.14, "DD-r²SCAN": 0.14, "HISS": 0.38, "r²SCAN": 0.1}, "phonon_energy_meV": {"HSE06": 60, "DD-r²SCAN": 60, "HISS": 71, "r²SCAN": 55}, "Huang_Rhys_factor": {"HSE06": 1.6, "DD-r²SCAN": 1.6, "HISS": 4.9, "r²SCAN": 0.98}}], "electron_capture": {"reaction": "Al_Si–Al_Si(0) + e⁻ → Al_Si–Al_Si(-1)", "centre": "neutral", "energy_released_eV": {"HSE06": 3.01, "DD-r²SCAN": 3.25, "HISS": 3.56, "r²SCAN": 2.51}, "barrier_rests_on_an_extended_curve_in": "HSE06, DD-r²SCAN, HISS and r²SCAN", "barrier_on_the_curves_eV": {"HSE06": "over 2.5", "DD-r²SCAN": "over 2.5", "HISS": "over 2.5", "r²SCAN": "over 2.5"}, "Marcus's_barrier_eV": {"HSE06": "over 2.5", "DD-r²SCAN": "over 2.5", "r²SCAN": "over 2.5"}, "emitted_light_eV": {"HSE06": 2.88, "DD-r²SCAN": 3.11, "HISS": 3.18, "r²SCAN": 2.41}, "its_width_at_0_K_eV": {"HSE06": 0.28, "DD-r²SCAN": 0.28, "HISS": 0.47, "r²SCAN": 0.25}, "absorbed_light_that_frees_the_carrier_eV": {"DD-r²SCAN": 3.38}, "doubts_on_the_cross_section": "In HSE06 the capture releases over three times its relaxation energy, where one vibration gives far too little, and other routes usually take over.", "direct_multiphonon_cross_section_at_300_K_cm²": {"HSE06": "under 1e-24", "DD-r²SCAN": "under 1e-24", "HISS": "under 1e-24", "r²SCAN": "under 1e-24"}, "in_HSE06": {"coupling_eV_per_u½Å": 0.0029, "coupling_taken_at": "Al_Si–Al_Si(0)", "Sommerfeld_factor_at_300_K": 1.0}}, "hole_capture": {"reaction": "Al_Si–Al_Si(-1) + h⁺ → Al_Si–Al_Si(0)", "centre": "attractive", "energy_released_eV": {"HSE06": 0.13, "DD-r²SCAN": 0.25, "HISS": 0.12, "r²SCAN": 0.1}, "barrier_rests_on_an_extended_curve_in": "HSE06, DD-r²SCAN and HISS", "barrier_on_the_curves_eV": {"HSE06": 0.0, "DD-r²SCAN": 0.04, "HISS": 0.0, "r²SCAN": 0.0}, "Marcus's_barrier_eV": {"HSE06": 0.0, "DD-r²SCAN": 0.02, "r²SCAN": 0.0}, "emitted_light_eV": {"DD-r²SCAN": 0.12}, "absorbed_light_that_frees_the_carrier_eV": {"HSE06": 0.26, "DD-r²SCAN": 0.39, "HISS": 0.5, "r²SCAN": 0.2}, "no_cross_section": "No usable electron–phonon coupling was obtained."}, "agreement_between_methods": {"the_level_lies": {"in the gap's lower half": "HSE06, DD-r²SCAN, HISS and r²SCAN"}, "the_lower_barrier_on_the_curves_is": {"the hole's": "HSE06, DD-r²SCAN, HISS and r²SCAN"}, "the_electron's_capture_is": {"inverted": "HSE06, DD-r²SCAN, HISS and r²SCAN"}, "the_hole's_capture_is": {"inverted": "HSE06 and DD-r²SCAN", "not inverted": "HISS and r²SCAN"}, "range_of_λ_among_the_hybrids_as_percent_of_its_mean": 77}, "atoms_in_HSE06": {"orbital_that_takes_the_carrier": "By Löwdin's projections at x = 0.5 and one k-point, which can make like atoms differ, it has 9% on C4 (mostly p), 9% on C3 (mostly p) and 7% on C9 (mostly p), and 17% on the half of the atoms that is furthest from the defect.", "bonds_and_near_distances_that_change_most_Å_from_0_to_-1": ["C4–Al2 1.979 → 1.955", "C3–Al1 1.978 → 1.954", "C9–Si1 1.902 → 1.882", "Si1–C8 1.890 → 1.903", "C5–Si3 1.845 → 1.833", "C5–Al2 1.995 → 2.005"], "columns": "atom | place at x = 0, in Å from the defect's middle | move to x = 1, in Å | moments at x = 0 and 1, in μB | Bader charges likewise", "nearest_atoms": ["Al1 | 0.77 1.33 0.00 | -0.01 0.01 -0.01 | 0.07 0.05 | 2.36 2.36", "Al2 | -0.77 -1.33 0.00 | -0.01 0.01 -0.01 | 0.06 0.05 | 2.36 2.36", "C1 | 0.79 1.31 1.96 | 0.00 0.00 0.00 | 0.02 0.01 | -2.90 -2.91", "C2 | -0.74 -1.34 1.95 | 0.00 0.00 0.00 | 0.02 0.01 | -2.90 -2.91", "C3 | -0.83 2.25 -0.70 | 0.00 -0.01 0.01 | 0.08 0.01 | -2.83 -2.91", "C4 | -2.37 -0.41 -0.70 | 0.01 0.00 0.01 | 0.08 0.01 | -2.83 -2.91", "C5 | 0.90 -0.52 -0.75 | 0.01 -0.01 0.00 | 0.34 0.33 | -2.60 -2.60", "C6 | -0.73 -3.20 -0.69 | 0.01 0.01 0.01 | 0.13 0.09 | -2.78 -2.82", "C7 | 2.41 2.23 -0.69 | 0.00 -0.01 0.01 | 0.13 0.09 | -2.79 -2.82", "Si1 | -2.29 1.32 -0.03 | -0.02 0.01 -0.02 | 0.02 0.00 | 2.86 2.88", "Si2 | -3.83 -1.34 -0.03 | 0.00 0.01 -0.01 | 0.01 0.00 | 2.87 2.87", "Si3 | 2.37 -1.36 -0.03 | 0.00 0.00 -0.01 | 0.03 0.03 | 2.86 2.87", "C8 | -2.28 1.32 1.86 | 0.00 0.00 0.00 | 0.01 0.00 | -2.85 -2.86", "C9 | -3.85 2.22 -0.66 | -0.01 0.00 0.01 | 0.06 0.00 | -2.79 -2.87"]}, "curves_in_HSE06": {"columns": "x | Q in u½Å | the cell's energy in eV above its own minimum, of Al_Si–Al_Si(0) | of Al_Si–Al_Si(-1). Brackets mark a point that the curve leaves out, as one charge's electrons are changing their state there or before it, and a dash one that wasn't obtained.", "points": ["-8.34 | -2.84 | 2.514 | –", "-6.08 | -2.07 | 1.393 | –", "-4.03 | -1.37 | 0.604 | (1.057)", "-2.54 | -0.86 | 0.235 | 0.593", "0.00 | 0.00 | 0.000 | 0.049", "0.50 | 0.17 | 0.006 | 0.012", "1.00 | 0.34 | (0.022) | 0.000", "2.69 | 0.92 | (0.192) | 0.143", "4.44 | 1.51 | – | 0.606", "6.20 | 2.11 | – | 1.407", "8.02 | 2.73 | – | 2.608"]}, "host_crystal": {"primitive_cell_Å": ["3.0779 0.0000 0.0000", "-1.5390 2.6655 0.0000", "0.0000 0.0000 10.0772"], "supercell_matrix": [[0, 4, 0], [2, -1, -1], [-5, -2, 0]], "nearest_image_Å": 12.3, "means_over_directions_in_r²SCAN": {"optical_permittivity": 6.64, "static_permittivity": 10.0, "mean_longitudinal_optical_phonon_meV": 121}, "masses_of_one_band_and_valley_in_HSE06": {"electron": {"density_of_states": 0.35, "harmonic_mean": 0.34}, "hole": {"density_of_states": 1.6, "harmonic_mean": 0.68}}}, "notes_on_the_results": {"notes_with_values_in_HSE06_unless_they_name_another_method": ["In the search for starts Al_Si–Al_Si(0) had another spin within 0.1 eV, so its spin is undecided.", "At its own structure Al_Si–Al_Si(0) has a lower electronic state than the one whose values are given: by 0.03 eV in r²SCAN (net spin 1.5 μB).", "This Al_Si–Al_Si(-1) lies 0.03 eV above the lowest that was found at that charge, which lies on the hexagonal site of Si and the hexagonal site of Si. The level between the two charges' lowest states, which needs a change of site, is at 0.10 eV from the valence band's edge."]}, "run_times": ["HSE06 relaxation and search for lower electronic states in our DFT code, 3 runs (160 atoms): 24 to 32 s each on one H100.", "HSE06 in our DFT code: both charges' relaxations, the points of both curves, and the searches for lower electronic states (160 atoms): 151 s on one H100.", "HSE06 relaxation of the perfect supercell, and band edges in the primitive cell, in our DFT code (160 atoms): 12 s on one H200.", "HSE06 electron–phonon couplings with the band edges in our DFT code (160 atoms): 126 s on one H100.", "DD-r²SCAN in our DFT code: both charges' relaxations, the points of both curves, and the searches for lower electronic states (160 atoms): 262 s on one H100.", "DD-r²SCAN relaxation of the perfect supercell, and band edges in the primitive cell, in our DFT code (160 atoms): 15 s on one H100.", "HISS in our DFT code: both charges' relaxations, the points of both curves, and the searches for lower electronic states (160 atoms): 278 s on one H100.", "HISS relaxation of the perfect supercell, and band edges in the primitive cell, in our DFT code (160 atoms): 33 s on one H200.", "r²SCAN in our DFT code: both charges' relaxations, the points of both curves, and the searches for lower electronic states (160 atoms): 836 s on 32 vCPUs (AMD EPYC 9755).", "r²SCAN relaxation of the perfect supercell, and band edges in the primitive cell, in our DFT code (160 atoms): 17 s on 32 vCPUs (AMD EPYC)."]}